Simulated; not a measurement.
{"property": "capture of carriers at a defect's level", "host": "silicon", "formula": "Si", "space_group": "Fd-3m", "defect": "Au on a site of Si next to an interstitial Cr", "symbol": "Au_Si–Cr_i", "level": "(+1/0)", "series": ["Capture at the levels of Au_Si–Cr_i in silicon", "Capture at the (+1/0) level of Au_Si in silicon, alone and with a neighbouring defect", "Capture at the (+1/0) level of Cr_i in silicon, alone and with a neighbouring defect"], "method": "Every value is calculated by DFT, and not measured, in our plane-wave PAW DFT code. Each is under its method's name: the screened hybrid HSE06; DD-r²SCAN, which is r²SCAN with a share of 1/ε∞ = 0.089 of unscreened exact exchange; the middle-range hybrid HISS; or plain r²SCAN, whose gap is too narrow. The cell has 216 sites, on r²SCAN's lattice, with a shifted 2×2×2 k-mesh and smooth cutoffs centred on 390 eV (HSE06 and HISS) and 480 eV (DD-r²SCAN and r²SCAN). Each charge's start came from a search of many sites, shapes and spins in r²SCAN and HSE06, on an earlier build. HSE06 relaxed those starts. To find two states that a downhill path joins, one charge's structure is then given the other charge and relaxed. Each method relaxed both states at those spins, and followed each along the line through the minima, with closed shells kept unpolarised. Lower electronic states were searched for at both minima's structures, and not at the other points. The points take a looser SCF tolerance than the default, which moved a test's energy by under 0.2 meV. Where the carrier leaves its orbital on the defect, the difference of the two curves is extended as a straight line. Levels have Kumagai and Oba's correction (Phys. Rev. B 89, 195205), and count from that method's own band edges. Cross-sections follow Alkauskas, Yan and Van de Walle (Phys. Rev. B 90, 075202), on each method's anharmonic curves. All take HSE06's electron–phonon coupling with the bands within 26 meV of the edge, uncorrected for the cell's charge, and a point charge's Sommerfeld factor at HSE06's harmonic mean mass. That analysis is by our own code. There is no spin–orbit coupling, dispersion term, vibrational entropy or narrowing of the gap by vibrations.", "lab_check": {"result": "This kind missed most of the marks that were set before it was compared with measurements. Only its levels passed. The figures are HSE06's, mostly for Si, Ge and GaN, and no gate oxide or silicon nitride was checked.", "levels": "Passed in HSE06 and DD-r²SCAN, and missed in the other two. 55 of 57 were found, and missed by 0.13 eV on average (10% of the gap), and by up to 0.67. DD-r²SCAN's missed by 0.13, HISS's by 0.18 and r²SCAN's by 0.28. Differences within a host missed by 0.14 eV, which is 90% of their mean size, though those over 0.2 eV had the right sign in 93% of pairs. The only three in oxides (Ga₂O₃ and ZnO) were all about 0.4 eV too shallow (34 to 71% of their depth). HSE06's gaps of GaN and AlN are 8% too narrow, and the other hybrids' 5 to 16% too wide. Oxides' gaps may be further off.", "relaxation_energies": "Missed. 20 were too large by 0.17 eV on average (53% of the measured mean), as an offset and not a factor, and the other hybrids' were larger still. In GaN about 0.07 eV of that comes from how the measured ones are defined. Changes within a host were good to 28%, and those over 0.1 eV had the right sign in 96% of pairs. Ten phonon energies were 37% too low, largely as they leave out the ions beyond the cell.", "light": "Missed. All 16 energies were too low, by 0.45 eV on average (17%; DD-r²SCAN's missed by 12% and HISS's by 11%) and by up to 1.3 in ZnO, though changes over 0.2 eV within a host all had the right sign. Ten widths in GaN were within 11% on average, but their order was unreliable.", "cross_sections": "Missed badly. 30 of 44 got a value. The 16 that release under three times their relaxation energy were off by a median factor of 10, and by up to 10⁵. The other 14 were off by a median factor of about 6,000, and by up to 10¹⁰ or more, nearly all too low, as were all 7 at attractive centres.", "barriers": "Missed. The cross-sections' own had a value for only 11, which missed by 0.02 eV on average, or as much as their size. Of the 16 classical barriers on the curves, 8 were under 0.1 eV, and the rest were 0.12 to 2.3 eV. So a high barrier or a small cross-section here doesn't show that the real capture is slow."}, "known_error": "A random sample, of 69 levels of 25 defects, was repeated in HSE06 in a cell about twice as large, at one k-point. In gaps over 2 eV the levels moved by 0.3% of the gap on average, the relaxation energies by 1.5% of their mean and the barriers by 5% of theirs. In narrower gaps those were 1.3%, 7% and 27%, the last mostly in a few cases. Cross-sections typically moved under twofold, but at worst by over 10⁵ (in Ge). By the later, fuller set of those repeats, about one in nine distances between the minima, and one in seven Huang–Rhys factors, moved by 10% or more. Searching 26 crossings in all coordinates changed their barriers by about 20% of their mean, and lowered 5 by over 0.1 eV. In a small cell, VASP's HSE06 repeated 172 sums of the two relaxation energies to 0.3% of their mean in the wider gaps, and to 0.5% in the narrower. In one more it ended in another electronic state, and was 55% higher. A barrier that rests on an extended curve is rough. Searching 61 defects again, with three times the random moves, found a lower state at 7 of their 183 stable charges (4%).", "definitions": "Q is the mass-weighted distance along the straight line from the higher charge's minimum (x = 0) to the lower's (x = 1). A charge's relaxation energy is its energy at the other's structure above its own minimum. Its phonon energy is from the cell's curvature along Q about that minimum, and its Huang–Rhys factor counts the phonons in its relaxation. A barrier on the curves is the least classical energy at which the two states meet, with the carrier at its band's edge. Tunnelling or a crossing off the line can make a real activation energy far lower, and a repulsive centre's field adds to it. Marcus's is (released − λ)²/4λ, for the mean relaxation energy λ, where the two are within twofold. A capture is inverted if it releases more than the final charge's relaxation energy. Light's energies are vertical ones, between the level and that band's edge. They're given where they lie in the gap and both charges keep the carrier on the defect, and don't show that it glows. A width is at half height, for a Gaussian. It takes one vibration along the line for all those in the cell, and so is narrower than they would give wherever soft and stiff ones both take part. A cross-section is for direct capture by many phonons alone, into one final structure, and is the coefficient over √(3kT/m), with the density-of-states mass. It leaves out capture through excited or hydrogen-like states, other vibrations, Auger capture and light, so a real one can be far larger. The carrier is taken to be in its band, though many oxides trap holes by themselves. A host's atom between the sites, with an empty site beside it, has sometimes just swung aside by about 1 Å, with its bonds whole. A small v is a vacancy.", "notes_with_values_in_HSE06_unless_they_name_another_method": ["Some of these results are doubtful; see the notes after them."], "band_gap_eV": {"HSE06": 1.14, "DD-r²SCAN": 1.15, "HISS": 1.42, "r²SCAN": 0.77}, "level_above_valence_band_eV": {"HSE06": 0.24, "DD-r²SCAN": 0.26, "HISS": 0.37, "r²SCAN": 0.12}, "distance_between_the_minima_u½Å": {"HSE06": 0.92, "DD-r²SCAN": 0.89, "HISS": 0.96, "r²SCAN": 0.82}, "longest_move_of_an_atom_Å": {"HSE06": 0.05, "DD-r²SCAN": 0.04, "HISS": 0.05, "r²SCAN": 0.04}, "states": [{"charge": 1, "net_spin_μB": 2, "structure_in_HSE06": "One Au lies on a 4-fold site of Si, with 4 Si at 2.36 to 2.49 Å and 1 Cr at 2.59 Å. One Cr lies between the sites, with 9 Si at 2.49 to 2.76 Å and 1 Au at 2.59 Å. Those two atoms are 2.59 Å apart.", "relaxation_energy_eV": {"HSE06": 0.08, "DD-r²SCAN": 0.07, "HISS": 0.09, "r²SCAN": 0.06}, "phonon_energy_meV": {"HSE06": 28, "DD-r²SCAN": 28, "HISS": 29, "r²SCAN": 27}, "Huang_Rhys_factor": {"HSE06": 2.8, "DD-r²SCAN": 2.6, "HISS": 3.2, "r²SCAN": 2.2}}, {"charge": 0, "net_spin_μB": 3, "structure_in_HSE06": "One Au lies on a 4-fold site of Si, with 4 Si at 2.32 to 2.49 Å and 1 Cr at 2.61 Å. One Cr lies between the sites, with 9 Si at 2.51 to 2.75 Å and 1 Au at 2.61 Å. Those two atoms are 2.61 Å apart.", "relaxation_energy_eV": {"HSE06": 0.08, "DD-r²SCAN": 0.07, "HISS": 0.09, "r²SCAN": 0.06}, "phonon_energy_meV": {"HSE06": 28, "DD-r²SCAN": 28, "HISS": 30, "r²SCAN": 28}, "Huang_Rhys_factor": {"HSE06": 2.9, "DD-r²SCAN": 2.6, "HISS": 3.2, "r²SCAN": 2.2}}], "electron_capture": {"reaction": "Au_Si–Cr_i(+1) + e⁻ → Au_Si–Cr_i(0)", "centre": "attractive", "energy_released_eV": {"HSE06": 0.9, "DD-r²SCAN": 0.89, "HISS": 1.06, "r²SCAN": 0.65}, "barrier_rests_on_an_extended_curve_in": "HSE06, DD-r²SCAN, HISS and r²SCAN", "barrier_on_the_curves_eV": {"HSE06": 1.9, "DD-r²SCAN": 2.03, "HISS": 2.47, "r²SCAN": 1.28}, "Marcus's_barrier_eV": {"HSE06": 2.11, "DD-r²SCAN": 2.28, "HISS": 2.48, "r²SCAN": 1.41}, "emitted_light_eV": {"HSE06": 0.82, "DD-r²SCAN": 0.82, "HISS": 0.96, "r²SCAN": 0.59}, "its_width_at_0_K_eV": {"HSE06": 0.11, "DD-r²SCAN": 0.11, "HISS": 0.12, "r²SCAN": 0.1}, "absorbed_light_that_frees_the_carrier_eV": {"HSE06": 0.98, "DD-r²SCAN": 0.97, "HISS": 1.15, "r²SCAN": 0.72}, "doubts_on_the_cross_section": "In HSE06 the capture releases over three times its relaxation energy, where one vibration gives far too little, and other routes usually take over. An attractive centre often captures much faster through its hydrogen-like states.", "direct_multiphonon_cross_section_at_300_K_cm²": {"HSE06": "under 1e-24", "DD-r²SCAN": "under 1e-24", "HISS": "under 1e-24", "r²SCAN": "under 1e-24"}, "in_HSE06": {"coupling_eV_per_u½Å": 0.0043, "coupling_taken_at": "Au_Si–Cr_i(0)", "Sommerfeld_factor_at_300_K": 7.4}}, "hole_capture": {"reaction": "Au_Si–Cr_i(0) + h⁺ → Au_Si–Cr_i(+1)", "centre": "neutral", "energy_released_eV": {"HSE06": 0.24, "DD-r²SCAN": 0.26, "HISS": 0.37, "r²SCAN": 0.12}, "barrier_rests_on_an_extended_curve_in": "HISS and r²SCAN", "barrier_on_the_curves_eV": {"HSE06": 0.09, "DD-r²SCAN": 0.13, "HISS": 0.22, "r²SCAN": 0.02}, "Marcus's_barrier_eV": {"HSE06": 0.08, "DD-r²SCAN": 0.11, "HISS": 0.2, "r²SCAN": 0.01}, "emitted_light_eV": {"HSE06": 0.16, "DD-r²SCAN": 0.18, "HISS": 0.27, "r²SCAN": 0.06}, "its_width_at_0_K_eV": {"HSE06": 0.11, "DD-r²SCAN": 0.1, "HISS": 0.12}, "absorbed_light_that_frees_the_carrier_eV": {"HSE06": 0.32, "DD-r²SCAN": 0.33, "HISS": 0.46, "r²SCAN": 0.18}, "doubts_on_the_cross_section": "In HSE06 the capture releases over three times its relaxation energy, where one vibration gives far too little, and other routes usually take over.", "direct_multiphonon_cross_section_at_300_K_cm²": {"HSE06": 2.2e-15, "DD-r²SCAN": 1.1e-15, "HISS": 1.4e-16, "r²SCAN": 9.7e-15}, "its_range_among_the_hybrids_in_decades": 1.2, "in_HSE06": {"coupling_eV_per_u½Å": 0.026, "coupling_taken_at": "Au_Si–Cr_i(+1)", "Sommerfeld_factor_at_300_K": 1.0, "coefficient_at_300_K_cm³_per_s": 3.5e-08, "cross_section_cm²": {"150 K": 1.4e-15, "450 K": 3.1e-15}, "its_activation_energy_near_300_K_eV": 0.02}}, "agreement_between_methods": {"the_level_lies": {"in the gap's lower half": "HSE06, DD-r²SCAN, HISS and r²SCAN"}, "the_lower_barrier_on_the_curves_is": {"the hole's": "HSE06, DD-r²SCAN, HISS and r²SCAN"}, "the_electron's_capture_is": {"inverted": "HSE06, DD-r²SCAN, HISS and r²SCAN"}, "the_hole's_capture_is": {"inverted": "HSE06, DD-r²SCAN, HISS and r²SCAN"}, "range_of_λ_among_the_hybrids_as_percent_of_its_mean": 24}, "atoms_in_HSE06": {"orbital_that_takes_the_carrier": "By Löwdin's projections at x = 0.5 and one k-point, which can make like atoms differ, it has 22% on Si1 (mostly p), 10% on Cr1 (mostly d) and 7% on Au1 (mostly d), and 11% on the half of the atoms that is furthest from the defect.", "bonds_and_near_distances_that_change_most_Å_from_+1_to_0": ["Si5–Si4 2.397 → 2.356", "Si6–Si2 2.397 → 2.356", "Si3–Si7 2.397 → 2.356", "Si4–Cr1 2.727 → 2.690", "Si2–Cr1 2.728 → 2.691", "Si1–Au1 2.359 → 2.322"], "columns": "atom | place at x = 0, in Å from the defect's middle | move to x = 1, in Å | moments at x = 0 and 1, in μB", "nearest_atoms": ["Au1 | -0.75 -0.75 0.75 | -0.01 -0.01 0.01 | -0.35 -0.21", "Cr1 | 0.75 0.75 -0.75 | 0.00 0.00 0.00 | 3.44 3.47", "Si1 | -2.11 -2.11 2.11 | 0.01 0.01 -0.01 | -0.18 -0.04", "Si2 | 0.78 -1.98 -0.78 | 0.01 0.04 -0.01 | -0.15 -0.10", "Si3 | 0.78 0.78 1.98 | 0.01 0.01 -0.04 | -0.15 -0.10", "Si4 | -1.98 0.78 -0.78 | 0.04 0.01 -0.01 | -0.15 -0.10", "Si5 | -0.66 2.20 -2.20 | -0.02 0.01 -0.01 | 0.05 0.09", "Si6 | 2.20 -0.66 -2.20 | 0.01 -0.02 -0.01 | 0.05 0.09", "Si7 | 2.20 2.20 0.66 | 0.01 0.01 0.02 | 0.05 0.09", "Si8 | 0.76 3.51 -0.76 | 0.00 -0.01 0.00 | 0.05 0.05", "Si9 | 0.76 0.76 -3.51 | 0.00 0.00 0.01 | 0.05 0.05", "Si10 | 3.51 0.76 -0.76 | -0.01 0.00 0.00 | 0.05 0.05"]}, "curves_in_HSE06": {"columns": "x | Q in u½Å | the cell's energy in eV above its own minimum, of Au_Si–Cr_i(+1) | of Au_Si–Cr_i(0). Brackets mark a point that the curve leaves out, as one charge's electrons are changing their state there or before it, and a dash one that wasn't obtained.", "points": ["-6.01 | -5.55 | 2.584 | –", "-4.35 | -4.01 | 1.389 | –", "-2.81 | -2.59 | 0.592 | (1.082)", "-1.34 | -1.23 | 0.137 | 0.434", "0.00 | 0.00 | 0.000 | 0.081", "0.25 | 0.23 | 0.005 | 0.046", "0.50 | 0.46 | 0.020 | 0.020", "0.75 | 0.69 | 0.044 | 0.005", "1.00 | 0.92 | 0.079 | 0.000", "2.31 | 2.13 | 0.421 | 0.143", "3.66 | 3.38 | (1.013) | 0.607", "5.01 | 4.63 | (1.834) | 1.407", "6.41 | 5.92 | – | 2.608"]}, "host_crystal": {"primitive_cell_Å": ["0.0000 2.7221 -2.7221", "-2.7221 -2.7221 0.0000", "0.0000 2.7221 2.7221"], "supercell_matrix": [[-3, -6, -3], [-3, 0, 3], [-3, 0, -3]], "nearest_image_Å": 16.3, "means_over_directions_in_HSE06": {"optical_permittivity": 11.22, "static_permittivity": 11.2}, "masses_of_one_band_and_valley_in_HSE06": {"electron": {"density_of_states": 0.32, "harmonic_mean": 0.26}, "hole": {"density_of_states": 0.57, "harmonic_mean": 0.22}}}, "notes_on_the_results": {"notes_with_values_in_HSE06_unless_they_name_another_method": ["Au_Si–Cr_i(+1) has opposed moments, and may be a broken-symmetry stand-in for its true spin state."]}, "run_times": ["HSE06 relaxation and search for lower electronic states in our DFT code, 3 runs (217 atoms): 46 to 48 s each on one H100.", "HSE06 in our DFT code: both charges' relaxations, the points of both curves, and the searches for lower electronic states (217 atoms): 587 s on one H100.", "HSE06 relaxation of the perfect supercell, and band edges in the primitive cell, in our DFT code (216 atoms): 16 s on one H200.", "HSE06 electron–phonon couplings with the band edges in our DFT code (217 atoms): 474 s on one H100.", "DD-r²SCAN in our DFT code: both charges' relaxations, the points of both curves, and the searches for lower electronic states (217 atoms): 953 s on one H100.", "DD-r²SCAN relaxation of the perfect supercell, and band edges in the primitive cell, in our DFT code (216 atoms): 21 s on one H100.", "HISS in our DFT code: both charges' relaxations, the points of both curves, and the searches for lower electronic states (217 atoms): 586 s on one H100.", "HISS relaxation of the perfect supercell, and band edges in the primitive cell, in our DFT code (216 atoms): 29 s on one H200.", "r²SCAN in our DFT code: both charges' relaxations, the points of both curves, and the searches for lower electronic states (217 atoms): 3,827 s on 32 vCPUs (Intel Xeon).", "r²SCAN relaxation of the perfect supercell, and band edges in the primitive cell, in our DFT code (216 atoms): 62 s on 32 vCPUs (AMD EPYC)."]}